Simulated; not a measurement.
{"formula": "Cu2CdSiSe2S2", "space_group": "C2", "property": "point defect", "of": {"defect": "Cu vacancy"}, "method": {"name": "HSE06 supercell at one k-point, with the atoms held where r²SCAN left them after a search in PBEsol, and corrected for its size", "program": "VASP 6.6.1, with our DFT code for the band gap and the permittivities, and pydefect 0.10.1 for the correction"}, "notes": ["Charges from +1 to −1 were calculated, in a supercell of 48 atoms whose images lie 10.3 Å apart. There, at one mean-value k-point, away from Γ, VASP relaxed six defect structures with PBEsol, and then, with r²SCAN, the best at each charge that the defect held. A relaxation stops, often at its first step in the second functional, once it is predicted to gain under 4 meV more in the first or 8 meV in the second, and that gain is counted. One that runs out of steps may have up to 50 meV left. The size correction (after Kumagai and Oba) uses a static permittivity of 9.6 to 10.7 by axis.", "A shallow level's depth isn't the hybrid's own, since the model takes its mass and permittivity from the study in r²SCAN.", "The remaining notes are on the crystal's structure and ground state.", "r²SCAN puts Cu's and Ag's filled d levels too high, so such a compound's gap is typically 0.6 to 1.1 eV too narrow, and can close."], "caution": "Some of these results are doubtful; see the notes after them.", "values": {"host_band_gap_eV": 1.86, "stable_charges": [0, -1], "transition_levels": [{"charges": "0/-1", "above_valence_band_eV": 0.1, "below_conduction_band_eV": 1.77, "kind": "shallow acceptor"}]}, "structure": {"cell": {"a": 11.878, "b": 5.59, "c": 5.598, "beta": 117.18}, "sites": [["Cu", "4c", 0.2504, 0, 0.2791], ["Cd", "2a", 0, 0.4972, 0], ["Si", "2b", 0, 0.018, 0.5], ["Se", "4c", 0.1342, 0.7866, 0.8546], ["S", "4c", 0.1269, 0.2277, 0.4059]], "relaxed_in": "r²SCAN", "starting_structure": "a calculated one from the Open Quantum Materials Database"}, "ground_state": {"method": "r²SCAN", "program": "our DFT code", "energy_above_hull_meV_per_atom": 12, "magnetic_order": "none"}, "notes_on_the_results": {"notes": ["VASP then ran HSE06 on two of the defect's structures and on the perfect cell, with the atoms held. Those are the states that were stable in r²SCAN or might become so, and the hybrid hasn't tested any other charge. The valence-band top is the perfect cell's highest level, moved by r²SCAN's step from its k-point to the true top, and the gap of 1.9 eV is HSE06's by our DFT code.", "As the Fermi level rises through the gap, the defect's charge goes from 0 to −1. (0/−1) is shallow: no deeper state of its hole was found, and a hydrogen-like model with a calculated band mass of 0.74 free-electron masses binds it by roughly 0.095 eV. No positive state was found to be stable in the gap.", "Counting from the valence-band top, the study from r²SCAN's energies, in the same gap, has (0/−1) shallow, about 0.095 eV from the valence-band top by a hydrogen-like model.", "At a charge of −1, its 2 nearest S (at first 2.28 Å away) move by under 0.05 Å on average, and its 2 nearest Se (at first 2.44 Å away) move about 0.1 Å inwards.", "In HSE06 some of the charge is in a band at a charge of 0, so that state is left out.", "These further numbers aren't settled. A state at a charge of 0 isn't counted, since some of the charge is in a band. If it is counted, then by HSE06's own states, at 0 and −1, (0/−1) lies 0.12 eV above the valence-band top. The energy of so spread a hole depends on the cell. At its one k-point, the perfect crystal's highest filled level lies 0.16 eV below the valence-band top, and the hole gains up to 0.13 eV by exchange with itself."], "on_the_method": {"known_error": "This sort of defect wasn't checked systematically, but donors' levels deeper than 0.1 eV were 0.3 eV from measured ones on average, and anion vacancies' 0.5 eV."}}, "run_times": {"this_property": ["Our DFT code, r²SCAN single point (8 atoms, 60 k-points): 9 s on 4 vCPUs (Intel Xeon 6975P-C).", "Our DFT code, HSE06 single point with band energies (8 atoms, 5×5×5 k-mesh, bands at 2 k-points): 2.1 min on 16 vCPUs (AMD EPYC).", "Our DFT code, r²SCAN single point with band energies (8 atoms, 128 k-points, bands at 4 k-points): 16 s on 4 vCPUs (AMD EPYC).", "Our DFT code, r²SCAN DFPT Γ-point phonons, permittivity and Born charges with their ground state (8 atoms, 128 k-points, 363-point k-mesh for the density and further k-points of its own for the field's response): 6.0 min on 4 vCPUs (Intel Xeon 6975P-C).", "pydefect, finite-size charge corrections, 6 runs: 2 to 3 s each on 4 vCPUs, summing to 15 s.", "Its runs, timed or not, include those on the perfect crystal, and the semilocal search for the defect's structures."]}}